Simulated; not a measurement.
{"kind": "the pinning of a ferroelectric domain wall by a point defect", "material": "AlN", "phase": "wurtzite (P6₃mc), whose non-polar parent has flat hexagonal layers. That phase is assumed, and needn't be the stable one, nor switch in practice", "condition": "a bulk crystal strained across its polar axis, by +4% in both directions, with c relaxed, as in a film", "wall": "180° wall on (10-10), the zigzag inversion boundary IDB*", "defect": "C in place of N, with a charge of −1", "site": "at (0.667, 0.333, 0) of the non-polar parent's cell", "method": "Plane-wave PAW DFT at 0 K, with no applied field and no zero-point energy, in our DFT code, whose builds are named with the runs below. The main method is r²SCAN+rVV10, on whose forces the structures were relaxed. The periodic cell has 216 sites and two walls, and is 25 Å long. Its vectors are held at the clean cell's, midway through a step. The defect repeats every 9.7 Å along the wall, one to 94 Å², and every energy is for that area. A uniform background balances its charge, with no correction. Its images make a charged sheet, whose field can attract a wall that is more polarisable than a domain. One wall was put at 4 places, 2.8 Å apart. At each, the defect began on its own site, wherever the switching had carried that, and its diffusion wasn't searched. Deep in a domain the defect lies 7.5 Å or more from either wall. Each time DFT relaxed it, the learned potential PET-MAD then relaxed 11 shaken copies, and DFT tried the lowest other forms that it found, and those from the wall's other places, if any. A wall's stated distance leaves out any slide or lean of under a fifth of a step. At its lowest place, the host's moves and any empty site count from a clean cell whose wall lies only about there, which can shift them by 0.1 Å or more. A climbing elastic band joins each place to the next. It began on the clean wall's path, and on another too where PET-MAD found a lower one from other orders of the moving rows. The wall was held flat, so that all the rows of atoms in one plane reverse together, and PET-MAD proposed the band's steps. A wall that moves row by row meets lower barriers. The values in r²SCAN, PBEsol, LDA and HSE06 are single points on the main method's structures, stretched to each one's own lattice, which tend to agree better than separate relaxations would. Our DFT code's energies are on a shifted 2×2×1 k-mesh, at a cutoff of 540 eV (510 in HSE06). Its search for lower electronic states was on for each of those points, which were closed shells, without spin.", "numerical_checks": "For 55 cases in AlN, GaN and ZnO, a cell of 1.5 or 2 times the area, with longer columns, changed 54 bindings by 0.012 eV on average (7% of their mean size, and 0.15 eV at most, though some under 0.04 eV rose by half or more), and one by 0.22 eV, or 46% (GaN's N vacancy with a charge of +3, which took another form in the wider cell). But the barrier through the defect, less the clean wall's, fell in 46 of the 47 that have one, on average by about 100% of its mean size, and in nine enough to change its sign. For three defects in PbTiO₃, at 2.25 times the area, those two changes were 27% and 87%. For six at HfO₂'s Pbca wall, at twice the area, they were 7% and 104%, and for a charged vacancy the second changed sign. At another of HfO₂'s (010) walls three bindings fell by 8 to 38%, most for a charged vacancy that had held the wall partway through a step. So barriers, and such bindings, hold only for the cell that is named. Other walls of fluorites, and the niobates, hadn't been compared so. In 16 cases VASP's bindings on the same structures differed by 4% on average. Three times as many shaken copies changed none of 15 defects in AlN, HfO₂ and PbTiO₃ by over 1 meV, but shakes can miss a lower form altogether. Only fluorites can have had such starts, and the method says if they did. ", "series": ["The 180° wall on (10-10), the zigzag inversion boundary IDB*, in AlN, a bulk crystal strained across its polar axis, by +4% in both directions, with c relaxed, as in a film, with a defect at (0.667, 0.333, 0) of the non-polar parent's cell, in a supercell of 216 sites, changing the defect", "The 180° wall on (10-10), the zigzag inversion boundary IDB*, in AlN, with C in place of N, with a charge of −1, at (0.667, 0.333, 0) of the non-polar parent's cell, changing the biaxial strain"], "lab_check": "No measured barrier or binding energy was found, nor any directly measured wall energy, so those are unchecked. The main method met five of six marks on walls' structure and gap, which were set beforehand. At GaN's (10-10) wall one domain's Ga layers lie 7.5 pm along c from the other's N layers, against a measured 8 ± 1 (7% less), and the wall expands by 4.7 pm, against 0 ± 4, which is the miss (1.7% of the planes' spacing; Labat et al., doi:10.1021/acsnano.5b03857). That plane is lower than (11-20), as is seen. The gap there is unchanged within 0.4%, where luminescence suggests a fall of 0.55% (arXiv:1607.04036). That met its mark only barely, so small changes of a gap shouldn't be trusted. In GaN with 31% Sc, the steps between facing columns are 2% larger for the metals, and 15% smaller for N, than those imaged in a film that its authors modelled at that share (arXiv:2312.08645).", "frame": "The wall lies in the xy plane, with the domain A above it and B below, and a step moves it upwards, so that B grows. From the non-polar parent, A's cations are shifted against its anions towards +x, and B's towards −x, and at a 90° wall both towards +z as well. A row is a line of atoms along x.", "meanings": "The binding energy is how far the lowest of the wall's places lies below the defect deep in the domain that it prefers. It's about zero or negative for a defect that repels the wall. The highest climb is the largest rise from any place to a later one as the wall passes, where steps beyond those calculated are taken to have the clean barrier.", "binding_energy_eV": {"r²SCAN+rVV10": 0.049, "r²SCAN": 0.042, "PBEsol": 0.054, "LDA": 0.058, "HSE06": 0.044}, "energy_deep_in_B_less_that_deep_in_A_eV": {"r²SCAN+rVV10": 0.0, "r²SCAN": 0.0, "PBEsol": 0.0, "LDA": 0.0, "HSE06": 0.0}, "clean_wall's_barrier_eV": {"r²SCAN+rVV10": 2.007, "r²SCAN": 2.039, "PBEsol": 1.765, "LDA": 1.817, "HSE06": 1.975}, "barrier_of_the_step_through_the_defect_upwards_and_downwards_eV": {"r²SCAN+rVV10": [1.89, 1.908], "r²SCAN": [1.925, 1.936], "PBEsol": [1.651, 1.678], "LDA": [1.699, 1.729], "HSE06": [1.86, 1.874]}, "highest_climb_to_pass_the_defect_upwards_and_downwards_eV": {"r²SCAN+rVV10": [2.064, 2.091], "r²SCAN": [2.092, 2.116], "PBEsol": [1.824, 1.852], "LDA": [1.879, 1.908], "HSE06": [2.029, 2.053]}, "agreement": "The methods agree on the sign of the defect's binding energy to the wall, and span 28% of the largest value. The methods agree on the sign of the barrier of the step through the defect, as the mean of its two directions, less the clean wall's, and span 7% of the largest value. The methods agree on the sign of the highest climb to pass the defect, in the harder direction, less the clean wall's barrier, and span 15% of the largest value.", "as_the_wall_passes": {"states": ["defect deep in A", "wall 4.7 Å below the defect", "top of band 1", "wall 1.9 Å below the defect", "top of band 2", "wall 0.9 Å above the defect", "top of band 3", "wall 3.7 Å above the defect", "defect deep in B"], "energies_eV": {"r²SCAN+rVV10": [0.0, -0.005, 2.041, -0.031, 1.859, -0.049, 2.015, 0.021, 0.0], "r²SCAN": [0.0, -0.006, 2.074, -0.031, 1.894, -0.042, 2.05, 0.021, 0.0], "PBEsol": [0.0, -0.004, 1.797, -0.027, 1.623, -0.054, 1.769, 0.018, 0.0], "LDA": [0.0, -0.004, 1.85, -0.028, 1.67, -0.059, 1.82, 0.019, 0.0], "HSE06": [0.0, -0.005, 2.009, -0.029, 1.83, -0.044, 1.985, 0.019, 0.0]}}, "in_r²SCAN+rVV10": {"clean_wall_energy_mJ_per_m2": 208, "single_domain": {"lattice_Å": {"a": 3.228, "c": 4.846}, "tensile_stress_GPa": {"a": 16.4, "c": 0.0}, "change_of_polarisation_as_the_wall_passes_by_Berry_phases_µC_per_cm2": 232.2}, "deep_in_A": {"C in place of N": {"distances_to_the_nearest_counter_ions_Å": [1.93, 1.93, 1.93, 1.94, 2.75], "Bader_charge": -3.09}, "furthest_move_of_a_host_atom": "Al, by 0.12 Å"}, "deep_in_B": {"C in place of N": {"distances_to_the_nearest_counter_ions_Å": [1.93, 1.93, 1.93, 1.94, 2.75], "Bader_charge": -3.09}, "furthest_move_of_a_host_atom": "Al, by 0.11 Å"}, "at_the_lowest_of_the_wall's_places": {"C in place of N": {"distances_to_the_nearest_counter_ions_Å": [1.93, 1.93, 1.95, 1.99, 2.54], "Bader_charge": -3.11}, "furthest_move_of_a_host_atom": "Al, by 0.21 Å"}}, "from_the_last_filled_level_to_the_first_empty_one_on_the_k-mesh_deep_in_A_deep_in_B_and_at_the_lowest_place_eV": {"about": "The charged sheet bends the bands across this cell, which can narrow these by 1 eV or more, and in a squat cell its images can widen them. So they're neither the crystal's gap nor a lone defect's level.", "r²SCAN+rVV10": [3.74, 3.74, 3.76], "HSE06": [4.42, 4.42, 4.43], "with_the_walls_and_no_defect": {"r²SCAN+rVV10": 4.79, "HSE06": 5.54}}, "structure_in_r²SCAN+rVV10": {"about": "The atoms within 3.9 Å of the defect at the lowest of the wall's places, in Å from it.", "atoms": ["C 0.000 0.000 0.000", "Al -0.372 -1.643 -0.949", "Al -0.372 1.643 -0.949", "Al 0.237 0.000 1.931", "Al 1.988 0.000 -0.042", "Al -2.538 0.000 -0.016", "N 2.197 0.000 1.926", "N -2.283 1.674 -0.987", "N -2.283 -1.674 -0.987", "N 2.617 -1.610 -0.950", "N 2.617 1.611 -0.950", "N 0.164 -3.254 -0.031", "N 0.164 3.255 -0.031", "N 0.170 -1.634 -2.839", "N 0.170 1.634 -2.839", "N -2.646 0.000 1.950", "N -0.243 -1.634 2.867", "N -0.243 1.635 2.868", "Al -0.346 0.000 -3.724", "Al 0.258 -3.221 1.902", "Al 0.258 3.222 1.903", "Al 2.073 -1.615 -2.802", "Al 2.073 1.616 -2.802", "Al 2.095 -3.220 -0.042", "Al 2.095 3.220 -0.042", "Al -2.138 -1.616 2.823", "Al -2.139 1.617 2.823"]}, "run_times": ["r²SCAN+rVV10 relaxation of the unit cell in our DFT code, with starts or steps proposed by the learned potential PET-MAD, and its Berry phases, 2 runs (4 atoms): 26 to 50 s each on 8 vCPUs (AMD EPYC).", "r²SCAN+rVV10 relaxations and elastic bands of a clean wall in our DFT code, with starts or steps proposed by the learned potential PET-MAD (36 atoms): 492 s on 8 vCPUs (AMD EPYC).", "r²SCAN+rVV10 single points in our DFT code, with a search for lower electronic states (36 atoms): 27 s on 8 vCPUs (AMD EPYC).", "r²SCAN+rVV10 relaxations and elastic bands of the clean wall in the defect's cell, in our DFT code, with starts or steps proposed by the learned potential PET-MAD (216 atoms): 2,561 s on 16 vCPUs (AMD EPYC).", "r²SCAN+rVV10 relaxations of the defect with the wall at one place, in our DFT code, with starts or steps proposed by the learned potential PET-MAD, 6 runs (216 atoms): 122 to 381 s each on 16 vCPUs (AMD EPYC, Intel Xeon).", "r²SCAN+rVV10 relaxations in our DFT code, where the defect's forms at the wall's places differed, from each other's: 5 s on 16 vCPUs (AMD EPYC).", "r²SCAN+rVV10 elastic bands of one step of the wall, in our DFT code, with starts or steps proposed by the learned potential PET-MAD, 3 runs (216 atoms): 1,119 to 1,665 s each on 16 vCPUs (Intel Xeon, Intel Xeon 6975P-C, Intel Xeon Platinum 8488C).", "r²SCAN+rVV10 single points in our DFT code, with a search for lower electronic states, 2 runs (216 atoms): 228 to 231 s each on 16 vCPUs (AMD EPYC 9R45, Intel Xeon).", "r²SCAN relaxation of the unit cell in our DFT code, with starts or steps proposed by the learned potential PET-MAD, and its Berry phases, 2 runs (4 atoms): 22 to 28 s each on 8 vCPUs (AMD EPYC).", "r²SCAN single points in our DFT code, with a search for lower electronic states, 2 runs (216 atoms): 159 to 426 s each on 16 vCPUs (AMD EPYC, Intel Xeon).", "PBEsol relaxation of the unit cell in our DFT code, with starts or steps proposed by the learned potential PET-MAD, and its Berry phases, 2 runs (4 atoms): 20 to 32 s each on 8 vCPUs (AMD EPYC).", "PBEsol single points in our DFT code, with a search for lower electronic states, 2 runs (216 atoms): 259 to 376 s each on 16 vCPUs (AMD EPYC, Intel Xeon).", "LDA relaxation of the unit cell in our DFT code, with starts or steps proposed by the learned potential PET-MAD, and its Berry phases, 2 runs (4 atoms): 17 to 19 s each on 8 vCPUs (AMD EPYC).", "LDA single points in our DFT code, with a search for lower electronic states, 2 runs (216 atoms): 212 to 241 s each on 16 vCPUs (AMD EPYC, Intel Xeon).", "HSE06 relaxation of the unit cell in our DFT code, with starts or steps proposed by the learned potential PET-MAD, 2 runs (4 atoms): 19 to 23 s each on 8 vCPUs (AMD EPYC).", "HSE06 single points in our DFT code, with a search for lower electronic states (216 atoms): 3,242 s on 16 vCPUs (Intel Xeon 6975P-C).", "HSE06 single points in our DFT code, with a search for lower electronic states (216 atoms): 106 s on one H100."]}